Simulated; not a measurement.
{"formula": "Sc10Ge4N3", "space_group": "I4/mmm", "property": "electric field gradients and quadrupole couplings", "method": {"name": "r²SCAN", "program": "dft", "known_error": "In our tests on 74 crystals, 83 quadrupole couplings of various elements lay typically 10% from the measured ones, and within 25% four times in five, though small ones can be far off."}, "notes": ["The gradients are for atoms at rest. Vzz is the tensor's principal value of largest size. A coupling is the size of eQVzz/h, for the isotope's tabulated quadrupole moment Q (Stone, IAEA, INDC(NDS)-0833, 2021). A site's number counts its element's sites in the structure's order."], "caution": "Some of these results are doubtful; see the notes after them.", "values": {"sites": {"Sc1": {"Vzz_1e21_V_per_m2": -9.82, "asymmetry": 0.0, "Vzz_axis": "at right angles to c (towards a neighbouring N)", "isotope": "45Sc", "quadrupole_coupling_size_MHz": 52.2, "highest_NQR_line_MHz": 11.2}, "Sc2": {"Vzz_1e21_V_per_m2": -8.61, "asymmetry": 0.0, "Vzz_axis": "along c (towards a neighbouring N)", "isotope": "45Sc", "quadrupole_coupling_size_MHz": 45.8, "highest_NQR_line_MHz": 9.82}, "Sc3": {"Vzz_1e21_V_per_m2": -5.53, "asymmetry": 0.0, "Vzz_axis": "along c (towards a neighbouring N)", "isotope": "45Sc", "quadrupole_coupling_size_MHz": 29.4, "highest_NQR_line_MHz": 6.31}, "Sc4": {"Vzz_1e21_V_per_m2": -9.26, "asymmetry": 0.02, "Vzz_axis": "at right angles to c (towards a neighbouring N)", "isotope": "45Sc", "quadrupole_coupling_size_MHz": 49.3, "highest_NQR_line_MHz": 10.6}, "Ge1": {"Vzz_1e21_V_per_m2": -4.6, "asymmetry": 0.0, "isotope": "73Ge", "quadrupole_coupling_size_MHz": 21.8, "highest_NQR_line_MHz": 3.63}, "Ge2": {"Vzz_1e21_V_per_m2": null}, "N1": {"Vzz_1e21_V_per_m2": 0.33, "asymmetry": 0.0, "isotope": "14N", "quadrupole_coupling_size_MHz": 0.164, "highest_NQR_line_MHz": 0.123}, "N2": {"Vzz_1e21_V_per_m2": 1.2, "asymmetry": 0.0, "isotope": "14N", "quadrupole_coupling_size_MHz": 0.591, "highest_NQR_line_MHz": 0.444}}}, "structure": {"cell": {"a": 4.313, "c": 31.459}, "sites": [["Sc", "4c", 0, 0.5, 0], ["Sc", "4e", 0, 0, 0.0693], ["Sc", "4e", 0, 0, 0.2113], ["Sc", "8g", 0, 0.5, 0.1385], ["Ge", "4e", 0, 0, 0.2998], ["Ge", "4e", 0, 0, 0.4313], ["N", "2a", 0, 0, 0], ["N", "4e", 0, 0, 0.1392]], "relaxed_in": "r²SCAN", "starting_structure": "a guess, made by putting other elements into a known structure and scaling its cell"}, "ground_state": {"method": "r²SCAN", "program": "dft", "energy_above_hull_meV_per_atom": 90, "magnetic_order": "none"}, "notes_on_the_results": {"notes": ["In 10²¹ V/m², Vzz comes out as −0.3 (asymmetry 0.00) at Ge2. That isn't given as a value, since it changes much with the k-points.", "At Ge1, N1 and N2, a coarser mesh of k-points may change the gradient by up to a quarter, or by 0.04 × 10²¹ V/m² where it is small."]}, "run_times": {"this_property": ["r²SCAN single point with electric field gradients (17 atoms, 675 k-points): 20 s on 16 vCPUs (AMD EPYC).", "r²SCAN single point with electric field gradients (17 atoms, 288 k-points): 36 s on 4 vCPUs (AMD EPYC).", "Together these used 7.7 vCPU-minutes."]}}